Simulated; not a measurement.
{"material": "amorphous Zr₅₄Cu₄₆", "nominal_atomic_percent": {"Cu": 46.0, "Zr": 54.0}, "how_its_cells_were_made": "The learned potential PET-MAD-S 1.6 cooled 6 melts of about 100 atoms (starting temperature 1800 to 1900 K) at 14 to 15 K/ps, with its pressure corrected to DFT's, to 45% of their starting temperature, and then to 300 K in a few ps. VASP, in r²SCAN at one k-point, without spin, then relaxed each glass's atoms and volume at 0 K. So fast a quench leaves more disorder than a real glass has, and the composition may really crystallise or unmix.", "cells": 6, "density": {"method": "The volume that VASP's r²SCAN gave after the learned potential's quench.", "known_error": "Against 31 measured amorphous metals it was 3% high on average, and its root-mean-square error in a change was 9%.", "g_per_cm3": 7.3}, "resistivity": {"method": "Calculated by the Kubo–Greenwood formula, in r²SCAN without spin, by our plane-wave PAW DFT code, at 500 eV on a shifted 3×3×3 mesh. The formula's delta function is broadened to a half-width of 0.1 eV at 1/e of its height. The cells' conductivities are averaged over the axes and then over the cells. The structure is VASP's relaxed one, with no thermal motion, so the temperature enters only by the Fermi function. Spin–orbit coupling, localisation beyond the cell, and a real sample's impurities, voids and surfaces are left out.", "known_error": "It narrowly missed our bar on 93 measured amorphous metals with under 40% of Mn, Fe and Co. It was about 10% low on average, and the root-mean-square error of the logarithm was 26% (32% among films), against 53% for one constant. By a split made afterwards, the 71 that are based on transition metals give 21% against 28%, with 83% of clearly different pairs in the right order, where our bar is 85%. All ten that measure over 300 µΩ cm came out at 0.4 to 0.7 of that. Only one of the 93 held nitrogen, and none was a boride or phosphide of an early transition metal.", "numerical_tests": "In tests on other cells, a 4×4×4 mesh moved seven resistivities by −2 to +7%. In PBEsol, 200 atoms moved three glasses' by about 1%, and raised a better conductor's by 19%. Our own sum on VASP's matrix elements agreed within 3% in three cells, in r²SCAN and PBEsol.", "at_300_k_microohm_cm": 171.0, "its_standard_error_over_the_cells": 3.0, "by_cell_microohm_cm": {"1": 181.0, "2": 167.0, "3": 159.0, "4": 171.0, "5": 171.0, "6": 177.0}, "at_other_broadenings_microohm_cm": {"0.05 eV": 178.0, "0.2 eV": 162.0, "0.4 eV": 157.0}, "notes_on_the_results": {"cautions": ["Among the checked alloys that were calculated at 100 to 200 µΩ cm, one constant did as well as this method (22%), so a small difference from another such alloy may not be real."]}}, "thermal_conductivity": {"method": "The electrons' part is from the same Kubo–Greenwood sums, in r²SCAN without spin, by our plane-wave PAW DFT code. The vibrations' part is by the harmonic theory of Allen and Feldman, in r²SCAN without spin, by our plane-wave PAW DFT code. That relaxed the atoms of cells 1 and 2 again, and found the force constants by perturbation theory, at 500 eV and Γ with the levels smeared by 0.2 eV. They were interpolated to 4×4×4 wavevectors, and the theory's delta function was given a standard deviation of 0.47 to 0.48 meV. The structure is frozen at every temperature. Anharmonicity and the long free paths of sound waves are left out.", "known_error": "It failed our check on 17 totals from laboratories, with a root-mean-square error of the logarithm of 44%, against 42% for a guess from one resistivity for all. Without one paper's three Fe–Sn films, whose values are indirect, those are 27 and 39%. By a split made afterwards, the seven non-magnetic ones, all bulk glasses of Zr or Pd, give 9 and 15%, but are too few to judge by. The electrons' part has the resistivity's error. In five non-magnetic glasses the vibrations' part was 0.4 to 0.8 of what the measured total leaves after the Wiedemann–Franz law. Only room temperature was compared.", "total_at_300_k_w_per_m_k": 5.03, "electrons_part_at_300_k_w_per_m_k": 4.39, "their_lorenz_number_v2_per_k2": 2.5e-08, "vibrations_part_at_300_k_w_per_m_k": 0.64, "total_by_temperature_w_per_m_k": {"100 K": 1.94, "150 K": 2.74, "200 K": 3.51, "250 K": 4.27, "300 K": 5.03, "400 K": 6.56, "500 K": 8.11, "600 K": 9.66}}, "thermopower": {"method": "The same Kubo–Greenwood sums, in r²SCAN without spin, by our plane-wave PAW DFT code.", "known_error": "It isn't converged in the mesh or the broadening, and halving or doubling that flipped its sign in about a third of 270 alloys. In three papers' nine glasses, eight of them based on Ca or Ga, its sign was right, and its root-mean-square error was 4 µV/K, against 6 for guessing zero. It didn't follow their changes with composition.", "at_300_k_microvolt_per_k": 1.7, "its_standard_error_over_the_cells": 1.0, "at_other_broadenings_microvolt_per_k": {"0.05 eV": 1.2, "0.2 eV": 1.6}}, "density_of_states": {"method": "Our sums over the same levels, in r²SCAN without spin, by our plane-wave PAW DFT code, each broadened by exp(−x²/s²) with s = 0.15 eV, and counting both spins.", "known_error": "It wasn't checked against measurements. A measured Sommerfeld coefficient is larger than the bare one, by the electrons' coupling to vibrations and spins.", "at_the_fermi_level_per_ev_and_atom": 0.83, "bare_sommerfeld_coefficient_mj_per_k2_and_mole_of_atoms": 2.0, "by_depth_below_the_fermi_level_per_ev_and_atom": {"0.5 eV": 0.95, "1 eV": 0.9, "1.5 eV": 0.69, "2 eV": 0.62, "2.5 eV": 0.92, "3 eV": 2.38, "3.5 eV": 2.77, "4 eV": 2.63, "4.5 eV": 1.09, "5 eV": 0.37, "5.5 eV": 0.21, "6 eV": 0.15, "6.5 eV": 0.12, "7 eV": 0.07, "7.5 eV": 0.05, "8 eV": 0.0}}, "thermodynamics": {"method": "Our harmonic sums over the modes of cells 1 and 2, in r²SCAN without spin, by our plane-wave PAW DFT code, at constant volume and with no part for electrons or spins.", "known_error": "They weren't checked against measurements. They leave out anharmonicity, expansion, the glass transition and the configurational entropy.", "heat_capacity_j_per_g_k": {"100 K": 0.223, "150 K": 0.268, "200 K": 0.288, "250 K": 0.298, "300 K": 0.304, "400 K": 0.31, "500 K": 0.313, "600 K": 0.314}, "vibrational_entropy_at_300_k_j_per_k_and_mole_of_atoms": 37.4, "zero_point_energy_mev_per_atom": 26.6}, "run_times": ["r²SCAN ground state and Kubo–Greenwood sums in our DFT code, 6 runs (100 atoms): 323 to 374 s each on 16 vCPUs (AMD EPYC).", "r²SCAN relaxation, perturbation theory and Allen–Feldman sums in our DFT code, 2 runs (100 atoms): 3,517 to 3,547 s each on 16 vCPUs (AMD EPYC)."]}